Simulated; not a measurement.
{"series": "A free film of a compound in the phase monoclinic (P2₁/c) with (110) faces, 4 layers of cations thick, at its crystal's own lattice, bare", "what_changes": "the compound", "about": "These values are gathered from the members' own records, and the series may have further members that aren't given here. A pair of members is compared in the methods that have both. The methods disagree on it if two put it in opposite orders, each by more than any stated margin, and it's otherwise too close to tell if one is within that margin. Signs are counted likewise. A percentage is null where the mean size is within the margin. Agreement between methods doesn't show that they're right.", "quantities": [{"quantity": "the mean surface energy of its two faces, in J/m²", "methods_and_checks": ["Single points, in VASP unless another code is named, on r²SCAN+rVV10 structures that the learned potential PET-MAD searched, at 0 K with static nuclei. One-shot HSE06 is HSE06's energy and levels on r²SCAN+rVV10's orbitals, without self-consistency. r²SCAN+rVV10's bare surface energies, as means over Wulff shapes, against 17 measured on oxides, nearly all by calorimetry on powders: 28% off on average (our mark is 25%), and 7 are too large in size; the changes between them are 79% off (mark 50%), and 37 of 49 go the right way. This missed our marks. The measurements disagree too: monoclinic ZrO2 has 3.45 J/m² by its heat of solution (Radha et al., 2009), and 1.93 by that of adsorbing water (Drazin and Castro, 2015). r²SCAN+rVV10's shifts of the outer atoms, against 18 from diffraction on TiO2, Al2O3, MgO and ZnO: 64% off on average (our mark is 40%), and 12 are too large in size; 16 of 18 have the right sign. This missed our marks. A search with twice the effort, from another seed, found a lower form, by over 0.02 J/m², in 0 of 40 bare films that keep their phase. The largest gain was 0.00 J/m², or 0% of their mean surface energy. The records give the forms so found, but a film with no such start may have missed as much."], "members": [{"member": "HfO2", "r²SCAN+rVV10": 1.822, "r²SCAN": 1.593, "PBEsol": 1.462, "LDA": 1.654, "one-shot HSE06": 1.447, "HSE06": 1.441}, {"member": "ZrO2", "r²SCAN+rVV10": 1.634, "r²SCAN": 1.424, "PBEsol": 1.309, "LDA": 1.506, "one-shot HSE06": 1.309, "HSE06": 1.307}, {"member": "Hf0.5Zr0.5O2", "r²SCAN+rVV10": 1.726, "r²SCAN": 1.506, "PBEsol": 1.384, "LDA": 1.579, "one-shot HSE06": 1.376, "HSE06": 1.372}], "agreement": {"margin": 0.02, "all methods": {"on_each_member's_sign": {"agree": 3, "disagree": 0}, "on_each_pair's_order": {"agree": 3, "disagree": 0}}, "r²SCAN against r²SCAN+rVV10": {"on_each_member's_sign": {"agree": 3, "disagree": 0}, "on_each_pair's_order": {"agree": 3, "disagree": 0}, "mean_difference": -0.22, "mean_absolute_difference_as_percent_of_the_mean_size": 12.7, "mean_absolute_difference_in_changes_between_members_as_percent_of_their_mean_size": 10.1}, "PBEsol against r²SCAN+rVV10": {"on_each_member's_sign": {"agree": 3, "disagree": 0}, "on_each_pair's_order": {"agree": 3, "disagree": 0}, "mean_difference": -0.342, "mean_absolute_difference_as_percent_of_the_mean_size": 19.8, "mean_absolute_difference_in_changes_between_members_as_percent_of_their_mean_size": 18.6}, "LDA against r²SCAN+rVV10": {"on_each_member's_sign": {"agree": 3, "disagree": 0}, "on_each_pair's_order": {"agree": 3, "disagree": 0}, "mean_difference": -0.148, "mean_absolute_difference_as_percent_of_the_mean_size": 8.5, "mean_absolute_difference_in_changes_between_members_as_percent_of_their_mean_size": 21.3}, "one-shot HSE06 against r²SCAN+rVV10": {"on_each_member's_sign": {"agree": 3, "disagree": 0}, "on_each_pair's_order": {"agree": 3, "disagree": 0}, "mean_difference": -0.35, "mean_absolute_difference_as_percent_of_the_mean_size": 20.3, "mean_absolute_difference_in_changes_between_members_as_percent_of_their_mean_size": 26.6}, "HSE06 against r²SCAN+rVV10": {"on_each_member's_sign": {"agree": 3, "disagree": 0}, "on_each_pair's_order": {"agree": 3, "disagree": 0}, "mean_difference": -0.354, "mean_absolute_difference_as_percent_of_the_mean_size": 20.5, "mean_absolute_difference_in_changes_between_members_as_percent_of_their_mean_size": 28.7}}}, {"quantity": "the film's energy over the compound's usual crystal, in meV per cation", "methods_and_checks": ["Single points, in VASP unless another code is named, on r²SCAN+rVV10 structures that the learned potential PET-MAD searched, at 0 K with static nuclei. One-shot HSE06 is HSE06's energy and levels on r²SCAN+rVV10's orbitals, without self-consistency. r²SCAN+rVV10's bare surface energies, as means over Wulff shapes, against 17 measured on oxides, nearly all by calorimetry on powders: 28% off on average (our mark is 25%), and 7 are too large in size; the changes between them are 79% off (mark 50%), and 37 of 49 go the right way. This missed our marks. The measurements disagree too: monoclinic ZrO2 has 3.45 J/m² by its heat of solution (Radha et al., 2009), and 1.93 by that of adsorbing water (Drazin and Castro, 2015). r²SCAN+rVV10's shifts of the outer atoms, against 18 from diffraction on TiO2, Al2O3, MgO and ZnO: 64% off on average (our mark is 40%), and 12 are too large in size; 16 of 18 have the right sign. This missed our marks. A search with twice the effort, from another seed, found a lower form, by over 0.02 J/m², in 0 of 40 bare films that keep their phase. The largest gain was 0.00 J/m², or 0% of their mean surface energy. The records give the forms so found, but a film with no such start may have missed as much."], "members": [{"member": "HfO2", "r²SCAN+rVV10": 1077.0, "r²SCAN": 941.6, "PBEsol": 864.0, "LDA": 977.5, "one-shot HSE06": 855.0, "HSE06": 851.5}, {"member": "ZrO2", "r²SCAN+rVV10": 982.8, "r²SCAN": 856.0, "PBEsol": 787.3, "LDA": 905.7, "one-shot HSE06": 787.0, "HSE06": 786.0}, {"member": "Hf0.5Zr0.5O2", "r²SCAN+rVV10": 1029.0, "r²SCAN": 897.8, "PBEsol": 825.2, "LDA": 941.3, "one-shot HSE06": 820.2, "HSE06": 817.8}], "agreement": {"margin": 3.0, "all methods": {"on_each_member's_sign": {"agree": 3, "disagree": 0}, "on_each_pair's_order": {"agree": 3, "disagree": 0}}, "r²SCAN against r²SCAN+rVV10": {"on_each_member's_sign": {"agree": 3, "disagree": 0}, "on_each_pair's_order": {"agree": 3, "disagree": 0}, "mean_difference": -131.0, "mean_absolute_difference_as_percent_of_the_mean_size": 12.7, "mean_absolute_difference_in_changes_between_members_as_percent_of_their_mean_size": 9.1}, "PBEsol against r²SCAN+rVV10": {"on_each_member's_sign": {"agree": 3, "disagree": 0}, "on_each_pair's_order": {"agree": 3, "disagree": 0}, "mean_difference": -204.0, "mean_absolute_difference_as_percent_of_the_mean_size": 19.8, "mean_absolute_difference_in_changes_between_members_as_percent_of_their_mean_size": 18.6}, "LDA against r²SCAN+rVV10": {"on_each_member's_sign": {"agree": 3, "disagree": 0}, "on_each_pair's_order": {"agree": 3, "disagree": 0}, "mean_difference": -88.1, "mean_absolute_difference_as_percent_of_the_mean_size": 8.6, "mean_absolute_difference_in_changes_between_members_as_percent_of_their_mean_size": 23.8}, "one-shot HSE06 against r²SCAN+rVV10": {"on_each_member's_sign": {"agree": 3, "disagree": 0}, "on_each_pair's_order": {"agree": 3, "disagree": 0}, "mean_difference": -209.0, "mean_absolute_difference_as_percent_of_the_mean_size": 20.3, "mean_absolute_difference_in_changes_between_members_as_percent_of_their_mean_size": 27.8}, "HSE06 against r²SCAN+rVV10": {"on_each_member's_sign": {"agree": 3, "disagree": 0}, "on_each_pair's_order": {"agree": 3, "disagree": 0}, "mean_difference": -211.0, "mean_absolute_difference_as_percent_of_the_mean_size": 20.5, "mean_absolute_difference_in_changes_between_members_as_percent_of_their_mean_size": 30.5}}}, {"quantity": "the film's gap, in eV", "methods_and_checks": ["Single points, in VASP unless another code is named, on r²SCAN+rVV10 structures that the learned potential PET-MAD searched, at 0 K with static nuclei. One-shot HSE06 is HSE06's energy and levels on r²SCAN+rVV10's orbitals, without self-consistency. The crystals' ionisation energies in HSE06, one-shot or self-consistent, against 9 from photoemission on oxides and GaN: 7% off on average (our mark is 10%), and 3 are too large in size; the changes between them are 71% off (mark 50%), and 24 of 27 go the right way. This missed our marks. A search with twice the effort, from another seed, found a lower form, by over 0.02 J/m², in 0 of 40 bare films that keep their phase. The largest gain was 0.00 J/m², or 0% of their mean surface energy. The records give the forms so found, but a film with no such start may have missed as much. One-shot gaps are wider than self-consistent ones by 10% in TiO2, 32% in CeO2, and within 5% of them in our other compounds that had both."], "members": [{"member": "HfO2", "r²SCAN+rVV10": 4.39, "one-shot HSE06": 5.4, "HSE06": 5.27}, {"member": "ZrO2", "r²SCAN+rVV10": 4.24, "one-shot HSE06": 5.41, "HSE06": 5.28}, {"member": "Hf0.5Zr0.5O2", "r²SCAN+rVV10": 4.25, "one-shot HSE06": 5.36, "HSE06": 5.21}], "agreement": {"margin": 0.05, "all methods": {"on_each_member's_sign": {"agree": 3, "disagree": 0}, "on_each_pair's_order": {"agree": 0, "disagree": 0, "too_close_to_tell": 3}}, "one-shot HSE06 against r²SCAN+rVV10": {"on_each_member's_sign": {"agree": 3, "disagree": 0}, "on_each_pair's_order": {"agree": 0, "disagree": 0, "too_close_to_tell": 3}, "mean_difference": 1.1, "mean_absolute_difference_as_percent_of_the_mean_size": 25.5, "mean_absolute_difference_in_changes_between_members_as_percent_of_their_mean_size": 106.7}, "HSE06 against r²SCAN+rVV10": {"on_each_member's_sign": {"agree": 3, "disagree": 0}, "on_each_pair's_order": {"agree": 1, "disagree": 0, "too_close_to_tell": 2}, "mean_difference": 0.96, "mean_absolute_difference_as_percent_of_the_mean_size": 22.4, "mean_absolute_difference_in_changes_between_members_as_percent_of_their_mean_size": 106.7}}}, {"quantity": "the crystal's ionisation energy through the film's faces, as their mean, in eV", "methods_and_checks": ["Single points, in VASP unless another code is named, on r²SCAN+rVV10 structures that the learned potential PET-MAD searched, at 0 K with static nuclei. One-shot HSE06 is HSE06's energy and levels on r²SCAN+rVV10's orbitals, without self-consistency. The crystals' ionisation energies in HSE06, one-shot or self-consistent, against 9 from photoemission on oxides and GaN: 7% off on average (our mark is 10%), and 3 are too large in size; the changes between them are 71% off (mark 50%), and 24 of 27 go the right way. This missed our marks. A search with twice the effort, from another seed, found a lower form, by over 0.02 J/m², in 0 of 40 bare films that keep their phase. The largest gain was 0.00 J/m², or 0% of their mean surface energy. The records give the forms so found, but a film with no such start may have missed as much. One-shot gaps are wider than self-consistent ones by 10% in TiO2, 32% in CeO2, and within 5% of them in our other compounds that had both."], "members": [{"member": "HfO2", "r²SCAN+rVV10": 6.24, "one-shot HSE06": 6.98, "HSE06": 6.92}, {"member": "ZrO2", "r²SCAN+rVV10": 6.16, "one-shot HSE06": 6.89, "HSE06": 6.82}, {"member": "Hf0.5Zr0.5O2", "r²SCAN+rVV10": 6.2, "one-shot HSE06": 6.93, "HSE06": 6.87}], "agreement": {"margin": 0.05, "all methods": {"on_each_member's_sign": {"agree": 3, "disagree": 0}, "on_each_pair's_order": {"agree": 1, "disagree": 0, "too_close_to_tell": 2}}, "one-shot HSE06 against r²SCAN+rVV10": {"on_each_member's_sign": {"agree": 3, "disagree": 0}, "on_each_pair's_order": {"agree": 1, "disagree": 0, "too_close_to_tell": 2}, "mean_difference": 0.733, "mean_absolute_difference_as_percent_of_the_mean_size": 11.8, "mean_absolute_difference_in_changes_between_members_as_percent_of_their_mean_size": 12.5}, "HSE06 against r²SCAN+rVV10": {"on_each_member's_sign": {"agree": 3, "disagree": 0}, "on_each_pair's_order": {"agree": 1, "disagree": 0, "too_close_to_tell": 2}, "mean_difference": 0.67, "mean_absolute_difference_as_percent_of_the_mean_size": 10.8, "mean_absolute_difference_in_changes_between_members_as_percent_of_their_mean_size": 25.0}}}, {"quantity": "the mean surface stress, in N/m", "methods_and_checks": ["Single points, in VASP unless another code is named, on r²SCAN+rVV10 structures that the learned potential PET-MAD searched, at 0 K with static nuclei. One-shot HSE06 is HSE06's energy and levels on r²SCAN+rVV10's orbitals, without self-consistency. It hasn't been checked against measurements. A search with twice the effort, from another seed, found a lower form, by over 0.02 J/m², in 0 of 40 bare films that keep their phase. The largest gain was 0.00 J/m², or 0% of their mean surface energy. The records give the forms so found, but a film with no such start may have missed as much."], "members": [{"member": "HfO2", "r²SCAN+rVV10": -0.12}, {"member": "ZrO2", "r²SCAN+rVV10": -0.08}, {"member": "Hf0.5Zr0.5O2", "r²SCAN+rVV10": -0.09}]}]}